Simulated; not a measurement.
{"formula": "CaMo3O(PO4)3", "space_group": "P2_1/m", "property": "electric field gradients and quadrupole couplings", "method": {"name": "r²SCAN+U (U = 2.7 eV on Mo)", "program": "dft", "known_error": "In our tests on 74 crystals, none a known magnet or with a U, 83 quadrupole couplings lay typically 10% from the measured ones, but small ones can be far off, and in four salts with nearly degenerate d orbitals Fe's Mössbauer splittings were mostly 1.6 to 3 times too large."}, "notes": ["The gradients are for atoms at rest. Vzz is the tensor's principal value of largest size. A coupling is the size of eQVzz/h, for the isotope's tabulated quadrupole moment Q (Stone, IAEA, INDC(NDS)-0833, 2021). A site's number counts its element's sites in the structure's order.", "The gradients are those of the magnetic state, whose order, uneven filling of the orbitals or slight distortion can give a site a gradient or an asymmetry that the structure's symmetry forbids. Where it makes a site's atoms differ, the largest is given. An NQR line leaves out the hyperfine field of that order, which would split it.", "The remaining notes are on the crystal's structure and ground state.", "The gap in r²SCAN+U may be too narrow, but a U on Mo or W can also open a gap in a crystal that is really a metal.", "r²SCAN+U can choose the wrong magnetic order, or give one to a crystal that really has none."], "caution": "Some of these results are doubtful; see the notes after them.", "values": {"sites": {"Ca": {"Vzz_1e21_V_per_m2": 1.4, "asymmetry": 0.86, "isotope": "43Ca", "quadrupole_coupling_size_MHz": 1.38, "highest_NQR_line_MHz": 0.273}, "Mo1": {"Vzz_1e21_V_per_m2": -13.0, "asymmetry": 0.84, "isotope": "95Mo", "quadrupole_coupling_size_MHz": 6.9, "highest_NQR_line_MHz": 1.88}, "Mo2": {"Vzz_1e21_V_per_m2": -7.4, "asymmetry": 0.66, "isotope": "95Mo", "quadrupole_coupling_size_MHz": 3.94, "highest_NQR_line_MHz": 1.1}, "Mo3": {"Vzz_1e21_V_per_m2": 16.0, "asymmetry": 0.04, "isotope": "95Mo", "quadrupole_coupling_size_MHz": 8.5, "highest_NQR_line_MHz": 2.55}, "P1": {"Vzz_1e21_V_per_m2": -0.59, "asymmetry": 0.46}, "P2": {"Vzz_1e21_V_per_m2": 2.98, "asymmetry": 0.15}, "P3": {"Vzz_1e21_V_per_m2": -2.0, "asymmetry": 0.88}, "O1": {"Vzz_1e21_V_per_m2": 11.0, "asymmetry": 0.27, "Vzz_axis": "at 15° to its shortest bond (to P)", "isotope": "17O", "quadrupole_coupling_size_MHz": 6.8, "highest_NQR_line_MHz": 2.01}, "O2": {"Vzz_1e21_V_per_m2": -5.33, "asymmetry": 0.32, "Vzz_axis": "at 74° to its shortest bond (to Mo)", "isotope": "17O", "quadrupole_coupling_size_MHz": 3.3, "highest_NQR_line_MHz": 0.971}, "O3": {"Vzz_1e21_V_per_m2": 9.45, "asymmetry": 0.62, "Vzz_axis": "towards a neighbouring P", "isotope": "17O", "quadrupole_coupling_size_MHz": 5.85, "highest_NQR_line_MHz": 1.65}, "O4": {"Vzz_1e21_V_per_m2": 7.91, "asymmetry": 0.95, "Vzz_axis": "towards a neighbouring P", "isotope": "17O", "quadrupole_coupling_size_MHz": 4.89, "highest_NQR_line_MHz": 1.3}, "O5": {"Vzz_1e21_V_per_m2": 8.67, "asymmetry": 0.87, "Vzz_axis": "towards a neighbouring P", "isotope": "17O", "quadrupole_coupling_size_MHz": 5.37, "highest_NQR_line_MHz": 1.45}, "O6": {"Vzz_1e21_V_per_m2": 10.1, "asymmetry": 0.04, "Vzz_axis": "towards a neighbouring P", "isotope": "17O", "quadrupole_coupling_size_MHz": 6.24, "highest_NQR_line_MHz": 1.87}, "O7": {"Vzz_1e21_V_per_m2": 8.81, "asymmetry": 0.8, "Vzz_axis": "towards a neighbouring P", "isotope": "17O", "quadrupole_coupling_size_MHz": 5.46, "highest_NQR_line_MHz": 1.49}, "O8": {"Vzz_1e21_V_per_m2": 9.2, "asymmetry": 0.65, "Vzz_axis": "towards a neighbouring P", "isotope": "17O", "quadrupole_coupling_size_MHz": 5.69, "highest_NQR_line_MHz": 1.6}, "O9": {"Vzz_1e21_V_per_m2": 8.68, "asymmetry": 0.62, "Vzz_axis": "towards a neighbouring P", "isotope": "17O", "quadrupole_coupling_size_MHz": 5.37, "highest_NQR_line_MHz": 1.51}, "O10": {"Vzz_1e21_V_per_m2": 9.06, "asymmetry": 0.49, "Vzz_axis": "towards a neighbouring P", "isotope": "17O", "quadrupole_coupling_size_MHz": 5.61, "highest_NQR_line_MHz": 1.61}}}, "structure": {"cell": {"a": 7.51, "b": 6.612, "c": 10.638, "beta": 99.42}, "sites": [["Ca", "2e", 0.3452, 0.25, 0.8073], ["Mo", "2a", 0, 0, 0], ["Mo", "2e", 0.3515, 0.25, 0.2108], ["Mo", "2e", 0.7617, 0.25, 0.4397], ["P", "2e", 0.2186, 0.25, 0.4989], ["P", "2e", 0.6748, 0.25, 0.1094], ["P", "2e", 0.7465, 0.25, 0.7636], ["O", "2e", 0.0295, 0.25, 0.4189], ["O", "2e", 0.1084, 0.25, 0.102], ["O", "2e", 0.3614, 0.25, 0.41], ["O", "2e", 0.4822, 0.25, 0.0343], ["O", "2e", 0.6425, 0.25, 0.2506], ["O", "2e", 0.8165, 0.25, 0.6387], ["O", "2e", 0.9173, 0.25, 0.8711], ["O", "4f", 0.2262, 0.5526, 0.9085], ["O", "4f", 0.2511, 0.0675, 0.591], ["O", "4f", 0.3745, 0.5697, 0.2158]], "relaxed_in": "r²SCAN+U (U = 2.7 eV on Mo)", "starting_structure": "a calculated one from the Alexandria database"}, "ground_state": {"method": "r²SCAN+U", "program": "dft", "energy_above_hull_meV_per_atom": 43, "magnetic_order": "ferrimagnetic", "kind_of_order_is_decided_in_this_method": false}, "notes_on_the_results": {"notes": ["By Löwdin's projections, O1's p orbital along the axis of Vzz holds 1.52 electrons, and the two across it 1.79 each on average; O3's p orbital along the axis of Vzz holds 1.55 electrons, and the two across it 1.79 each on average; O6's p orbital along the axis of Vzz holds 1.55 electrons, and the two across it 1.79 each on average. These counts move charge from anions to cations, so they compare only between sites with like neighbours, and to about 0.03 electron. In our tests such counts followed large changes of a gradient, but not always those of about 10%.", "Where the asymmetry is near 1, Vzz's sign and axis say little.", "The remaining notes are on the crystal's structure and ground state.", "The magnetic order is undecided, since the lowest states are too close to rank with confidence.", "The gap depends on the order: in r²SCAN+U and on the same k-points, another state, with opposed spins and no net moment, has a gap that is 0.23 eV wider.", "A U works against bonds between atoms of Mo or W, and favours moments in their place. In this crystal, atoms of Mo or W have moments, and their polyhedra share edges or faces. Not all such neighbours really bond. But if these do, their moments, their couplings and the gap may be false, and a form with shorter bonds may be more stable. An oxide may also seem much more stable than it is: of 36 with such moments, the U lowered the energy above the hull in 28, and by over 100 meV per atom in 11."]}, "run_times": {"this_property": ["r²SCAN+U single point with electric field gradients (40 atoms, 72 k-points, spin-polarised): 63 s on 16 vCPUs (AMD EPYC).", "r²SCAN+U single point (40 atoms, 72 k-points, spin-polarised): 69 s on 16 vCPUs (AMD EPYC).", "Together these used 35 vCPU-minutes."]}}